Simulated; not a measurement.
{"formula": "Fe2As2O7·2H2O", "space_group": "P2_1/c", "property": "band gap", "method": {"name": "HSE06, without phonons or spin–orbit coupling", "program": "dft", "known_error": "In our tests on 44 magnetic insulators of 3d metals, HSE06 missed the measured gap, mostly an edge of absorption, by 0.7 eV on average, and was usually too wide."}, "notes": ["Whether the gap is direct is judged in the zone of the magnetic cell, which is twice as large as the crystal's primitive cell and folds its bands.", "Excitations within a partly filled d shell can absorb light far below this gap.", "The remaining notes are on the crystal's structure and ground state.", "r²SCAN+U can choose the wrong magnetic order, or give one to a crystal that really has none."], "structure": {"cell": {"a": 6.665, "b": 14.438, "c": 9.544, "beta": 127.51}, "sites": [["Fe", "4e", 0.1777, 0.1135, 0.416], ["Fe", "4e", 0.3029, 0.7462, 0.8508], ["H", "4e", 0.0339, 0.5519, 0.703], ["H", "4e", 0.1374, 0.0278, 0.7415], ["H", "4e", 0.3775, 0.6046, 0.5396], ["H", "4e", 0.444, 0.1769, 0.8185], ["As", "4e", 0.1331, 0.185, 0.0672], ["As", "4e", 0.3847, 0.5814, 0.1473], ["O", "4e", 0.0276, 0.4996, 0.2654], ["O", "4e", 0.0419, 0.2003, 0.1957], ["O", "4e", 0.0996, 0.6564, 0.6411], ["O", "4e", 0.1872, 0.6499, 0.1538], ["O", "4e", 0.3007, 0.0292, 0.6253], ["O", "4e", 0.318, 0.0834, 0.1425], ["O", "4e", 0.3301, 0.2288, 0.6019], ["O", "4e", 0.4464, 0.6254, 0.0143], ["O", "4e", 0.4875, 0.6558, 0.5623]], "relaxed_in": "r²SCAN+U (U = 2.5 eV on Fe)", "starting_structure": "a measured one from the Crystallography Open Database"}, "values": {"band_gap_eV": 2.5, "gap_type": "direct", "least_direct_gap_eV": 2.5, "sizes_of_the_largest_moments_within_atomic_spheres_μB": {"Fe": 3.47}}, "ground_state": {"method": "r²SCAN+U", "program": "dft", "energy_above_hull_meV_per_atom": 13, "band_gap_eV": 1.89, "magnetic_order": "antiferromagnetic"}, "run_times": {"this_property": ["HSE06 single point (136 atoms, 4 k-points, spin-polarised): 3.1 min on 32 vCPUs (Intel Xeon)."]}}